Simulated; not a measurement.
{"formula": "La2Mn2Ni15", "space_group": "R-3m", "property": "relaxed structure and formation energy", "method": {"name": "r²SCAN", "program": "dft", "known_error": "On magnetic metals in our tests, it missed measured formation enthalpies by 0.08 eV per atom and volumes by 2% on average. Its competing phases and elements may have used any of our builds. Put on one zero, their energies agreed within 0.13 meV per atom in nine of ten, but about one magnetic run in fifty ended in another state."}, "notes": ["A learned potential took the relaxation's first steps, and DFT finished it. No distortion of lower symmetry was looked for, except any that an order of spins or orbitals brings, so the crystal may be unstable against one.", "The hull is built from a list of measured and predicted phases of these elements, in the same method. Most of those were relaxed by a learned potential and then loosely by DFT, which in a few left the potential's cell as it was.", "In our tests the cohesive energies of 22 transition metals missed by 0.4 eV per atom on average, and a compound carries its elements' errors in proportion.", "The states at the Fermi level are averaged over about 0.1 eV.", "A label such as Ni1 counts that element's sites, in the structure's order.", "Our list of phases has no other structure of this formula, so none was compared.", "r²SCAN can give a metal moments that are too large, or that the real one lacks, and can choose the wrong order."], "values": {"formation_energy_eV_per_atom": -0.183, "energy_above_hull_meV_per_atom": 45, "cohesive_energy_eV_per_atom": 4.61, "band_gap_eV": 0.0, "states_at_fermi_level_per_eV_per_atom": 0.77, "unenhanced_sommerfeld_coefficient_mJ_per_K2_per_mol_of_atoms": 1.81, "density_g_per_cm3": 8.47, "volume_Å3_per_atom": 13.08, "magnetic_order": "ferromagnetic", "kind_of_order_is_decided_in_this_method": true, "net_moment_μB_per_formula_unit": 14.8, "dimensions_of_bonding": 3, "is_polar": false, "nearest_neighbours_Å": {"Ni–Ni": 2.4, "Mn–Mn": 2.5, "La–Ni": 3.0}, "neighbours": {"La": "18 Ni at 3.00 to 3.29 Å, 1 Mn at 3.01 Å and 1 La at 3.71 Å", "Mn": "1 Mn at 2.50 Å, 12 Ni (6 at 2.55 and 6 at 2.73 Å) and 1 La at 3.01 Å", "Ni1": "8 Ni at 2.40 Å, 2 Mn at 2.55 Å and 2 La at 3.29 Å [icosahedron]", "Ni2": "8 Ni at 2.40 to 2.61 Å, 2 Mn at 2.73 Å and 2 La at 3.00 Å [distorted icosahedron]", "Ni3": "8 Ni at 2.40 to 2.61 Å, 1 Mn at 2.55 Å and 3 La (1 at 3.01, 1 at 3.16 and 1 at 3.18 Å) [distorted icosahedron]"}, "lowest_mixture_of_other_formulas": [{"formula": "LaNi5", "space_group": "P6/mmm", "share_of_atoms": 0.632, "formation_energy_eV_per_atom": -0.235, "structure_is_from": "the Materials Project"}, {"formula": "MnNi3", "space_group": "Pm-3m", "share_of_atoms": 0.316, "formation_energy_eV_per_atom": -0.203, "structure_is_from": "the Materials Project"}, {"formula": "MnNi", "space_group": "Pm-3m", "share_of_atoms": 0.053, "formation_energy_eV_per_atom": -0.292, "structure_is_from": "the Materials Project"}], "energy_above_that_mixture_meV_per_atom": 45}, "structure": {"cell": {"a": 8.386, "c": 12.247}, "sites": [["La", "6c", 0, 0, 0.3483], ["Mn", "6c", 0, 0, 0.1022], ["Ni", "9d", 0.5, 0, 0.5], ["Ni", "18f", 0.2889, 0, 0], ["Ni", "18h", 0.164, 0.836, 0.1765]], "relaxed_in": "r²SCAN", "before_relaxation": {"source": "a calculated one from the Alexandria database", "space_group": "R-3m", "cell": {"a": 8.435, "c": 12.341}, "sites": [["La", "6c", 0, 0, 0.3466], ["Mn", "6c", 0, 0, 0.1013], ["Ni", "9d", 0.5, 0, 0.5], ["Ni", "18f", 0.29, 0, 0], ["Ni", "18h", 0.1642, 0.8358, 0.1772]]}}, "notes_on_the_results": {"notes": ["The formation energy is relative to double hcp La, antiferromagnetic δ-Mn (lower in r²SCAN than its usual form) and ferromagnetic fcc Ni.", "The relaxed crystal is itself among the listed phases, one from Alexandria."]}, "run_times": {"relaxation_and_ground_state": ["The learned potential PET-OMat, first guess at the structure, which DFT may not use (19 atoms): 11 s on 4 vCPUs (AMD EPYC).", "r²SCAN single point, 8 runs (spin-polarised): from 27 s (19 atoms, 50 k-points) to 16 min (38 atoms, 128 k-points, light settings) on 4 vCPUs (Intel Xeon), summing to 36 min.", "r²SCAN single point, 3 runs (spin-polarised): from 10 s (19 atoms, 200 k-points, light settings) to 2.3 min (38 atoms, 128 k-points, light settings) on 16 vCPUs (AMD EPYC), summing to 4.2 min.", "r²SCAN relaxation (19 atoms, 175 k-points, spin-polarised, 4 steps): 98 s on 4 vCPUs (Intel Xeon Platinum 8488C).", "r²SCAN relaxation, 2 runs (38 atoms, spin-polarised, 6 steps): 6 s (108 k-points) and 8 s (90 k-points) on one H100 GPU.", "r²SCAN single point, 2 runs (spin-polarised, light settings): 3.8 min (38 atoms, 100 k-points) and 4.3 min (19 atoms, 200 k-points) on 4 vCPUs (Intel Xeon 6975P-C).", "r²SCAN single point (38 atoms, 128 k-points, spin-polarised, light settings): 3.5 min on 16 vCPUs (Intel Xeon).", "r²SCAN single point (76 atoms, 64 k-points, spin-polarised, light settings): 36 s on one H100 GPU.", "r²SCAN single point with band energies (19 atoms, 400 k-points, bands at 110 k-points, spin-polarised): 3.0 min on 4 vCPUs (Intel Xeon 6975P-C).", "Together these used 5.3 vCPU-hours and 49 s of an H100."]}}